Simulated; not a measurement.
{"formula": "C5H4NI", "space_group": "Fdd2", "property": "Bader charges", "method": {"name": "r²SCAN+rVV10, with Bader's analysis of the density", "program": "our DFT code", "known_error": "In our tests on over 100 crystals, our DFT code's and VASP's mean charges of an element differed by 0.01 e in the median, and by about 0.3 e at most, in perchlorates, where our DFT code's match a calculation with all the electrons."}, "notes": ["Sites are numbered by element in the order of the structure's list, and are given only where an element's atoms differ by 0.05 e or more.", "A Bader charge is not an oxidation state: in a salt it's usually smaller, and in an alloy it also counts how the atoms share the space.", "Our own script averages the atoms' charges, and gives any maximum of the density on a bond between two like atoms of a non-metal or metalloid to those atoms.", "The values leave out spin–orbit coupling.", "The remaining notes are on the crystal's structure and ground state.", "In a crystal of molecules, the gap in r²SCAN+rVV10 was typically 35 to 45% narrower than by G₀W₀ in our tests."], "values": {"mean_charges_e": {"C": 0.16, "H": 0.07, "N": -1.31, "I": 0.2}, "charges_of_unlike_sites_e": {"C1": -0.27, "C2": 0.55, "C3": -0.01}, "mean_basin_volumes_Å3": {"C": 11.1, "H": 6.2, "N": 15.0, "I": 44.7}}, "structure": {"cell": {"a": 10.244, "b": 13.989, "c": 7.812}, "sites": [["C", "8a", 0, 0, 0], ["C", "16b", 0.1054, 0.0265, 0.7319], ["C", "16b", 0.1103, 0.0283, 0.9096], ["H", "16b", 0.0515, 0.3017, 0.2235], ["H", "16b", 0.06, 0.2984, 0.9082], ["N", "8a", 0, 0, 0.6432], ["I", "8a", 0, 0, 0.2696]], "relaxed_in": "r²SCAN+rVV10", "starting_structure": "a measured one from the Crystallography Open Database"}, "ground_state": {"method": "r²SCAN+rVV10", "program": "our DFT code", "energy_above_hull_meV_per_atom": 351, "magnetic_order": "none"}, "notes_on_the_results": {"notes": ["The remaining notes are on the crystal's structure and ground state.", "Its volume ends 5% smaller than in the measured structure from which it began. The calculation leaves out thermal and zero-point expansion."]}, "run_times": {"this_property": ["Our DFT code, r²SCAN+rVV10 single point with Bader charges (22 atoms, 144 k-points): 18 s on 16 vCPUs (AMD EPYC)."]}}